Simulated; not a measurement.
{"formula": "Ca2PdO4", "space_group": "Pbam", "property": "point defect", "of": {"defect": "La on Ca's site"}, "method": {"name": "HSE06 supercell at one k-point, with the atoms held where r²SCAN left them after a search in PBEsol, and corrected for its size", "program": "VASP 6.6.1, with our DFT code for the band gap and the permittivities, and pydefect 0.10.1 for the correction"}, "notes": ["Charges from +1 to −1 were calculated, in a supercell of 84 atoms whose images lie 11.0 Å apart. There, at one mean-value k-point, away from Γ, VASP relaxed eleven defect structures with PBEsol, and then, with r²SCAN, the best at each charge that the defect held. A relaxation stops, often at its first step in the second functional, once it is predicted to gain under 4 meV more in the first or 8 meV in the second, and that gain is counted. One that runs out of steps may have up to 50 meV left. The size correction (after Kumagai and Oba) uses a static permittivity of 11.3 to 13.7 by axis.", "Only the nearest neighbours are listed, so longer bonds may be left out.", "In such a compound of Pd, HSE06's gap may be too wide as well as too narrow, and the levels' depths err with it."], "caution": "Some of these results are doubtful; see the notes after them.", "structure": {"cell": {"a": 5.756, "b": 9.422, "c": 3.204}, "sites": [["Ca", "4g", 0.0825, 0.3151, 0], ["Pd", "2b", 0, 0, 0.5], ["O", "4g", 0.213, 0.0488, 0], ["O", "4h", 0.1334, 0.8029, 0.5]], "relaxed_in": "r²SCAN", "starting_structure": "a calculated one from the Open Quantum Materials Database"}, "values": {"host_band_gap_eV": 2.44, "stable_charges": [1, 0], "further_charges_may_be_stable": true, "transition_levels": [{"charges": "+1/0", "above_valence_band_eV": 1.67, "below_conduction_band_eV": 0.77}]}, "ground_state": {"method": "r²SCAN", "program": "our DFT code", "energy_above_hull_meV_per_atom": 0, "magnetic_order": "none"}, "notes_on_the_results": {"notes": ["VASP then ran HSE06 on three of the defect's structures and on the perfect cell, with the atoms held. Those are the states that were stable in r²SCAN or might become so, with any other spin that lay lowest in PBEsol but that neither of the two could hold, and the hybrid hasn't tested any other charge. The valence-band top is the perfect cell's highest level, moved by r²SCAN's step from its k-point to the true top, and the gap of 2.4 eV is HSE06's by our DFT code.", "As the Fermi level rises through the gap, the defect's charge goes from +1 to 0. (+1/0) lies 1.67 eV above the valence-band top and 0.77 eV below the conduction-band bottom. No negative state was found to be stable in the gap (but no starting structure put a second electron into the first one's distortion).", "Counting from the valence-band top, the study from r²SCAN's energies, in the same gap, has (+1/0) at 1.71 eV. That study's energy at a charge of 0 isn't plain r²SCAN's, whose self-interaction tends to spread a carrier. The trapped electron's energy is taken from its orbital, as calculated in the same structure without that carrier.", "At a charge of +1, it has 7 O at 2.35 to 2.72 Å, where Ca had 7 O at 2.29 to 2.62 Å. At a charge of 0, with one unpaired electron and 59% of the atoms' spin on one Pd, it has 7 O at 2.34 to 2.73 Å, where Ca had 7 O at 2.29 to 2.62 Å.", "With self-interaction taken out, the study in r²SCAN traps an electron 0.73 eV from the conduction-band bottom, at a charge of 0. Methods can differ by half an eV or more on such a carrier, even on one structure.", "Where La has a partly filled d or f shell, its levels are less sure, since its structures and spins come from semilocal functionals, and a hybrid too can misplace such a shell. At a charge of −1 the extra electrons spread widely from each of the search's usual starting structures that settled in PBEsol, whose conduction band lies too low. A DX centre isn't ruled out.", "The remaining notes are on the crystal's structure and ground state.", "In our tests on compounds of Rh, Ir, Pd, Pt or Au with oxygen or a halogen, so narrow a gap in r²SCAN was typically 45 to 65% narrower than HSE06's, which may itself be too wide."], "on_the_method": {"known_error": "Twenty donors' levels were 0.13 eV from measured ones on average, but the eight deeper than 0.1 eV were 0.3 off and the worst 1.2."}}, "run_times": {"this_property": ["Our DFT code, r²SCAN single point (14 atoms, 60 k-points): 8 s on 4 vCPUs (AMD EPYC).", "Our DFT code, HSE06 single point with band energies (14 atoms, 135 k-points, bands at 3 k-points): 88 s on 16 vCPUs (AMD EPYC).", "Our DFT code, r²SCAN single point with band energies (14 atoms, 135 k-points, bands at 4 k-points): 10 s on 4 vCPUs (AMD EPYC).", "Our DFT code, r²SCAN DFPT Γ-point phonons, permittivity and Born charges with their ground state (14 atoms, 120 k-points, further k-points of its own for the field's response): 54 s on 16 vCPUs (AMD EPYC).", "pydefect, finite-size charge corrections, 18 runs: 2 s each on 4 vCPUs, summing to 36 s.", "Its runs, timed or not, include those on the perfect crystal, and the semilocal search for the defect's structures."]}}